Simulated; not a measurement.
{"formula": "Ba2CuZnO2Se2", "space_group": "P3m1", "property": "barrier to an atom's migration", "of": {"atom": "Cu", "mechanism": "vacancy", "path": "the easiest"}, "method": {"name": "r²SCAN in a supercell, on paths from nudged elastic bands in the learned potential PET-OMat", "program": "The DFT code, with UPET 0.3.1 and ASE 3.30 for the paths", "known_error": "For vacancies in eight pure metals in our tests, plain r²SCAN missed measured barriers by 0.12 eV on average."}, "notes": ["The barrier is the least energy, above the lowest form of one isolated vacancy, at which the hops that were found join into an endless path. The energy to make the vacancy, its binding to other defects, and zero-point motion are left out.", "The supercell has 72 atoms and repeats every 12.4 Å, with the crystal's lattice held. The vacancy is neutral, since the crystal is a metal.", "The potential's own figures and the size corrections come from structures that the learned potential PET-OMat relaxed and DFT didn't. The potential was trained on PBE.", "Each energy has its own size correction, for the strain between the defect and its periodic copies, which the potential finds in a cell of 288 atoms.", "The search follows a limited number of forms and hops, and can miss a lower path.", "Fixed settings of the search for hops, unless a run says otherwise: BFGS relaxes the defect's forms to 0.015 eV/Å or for 150 steps, whichever comes first. Each hop is first relaxed halfway along, in up to 5 of the roomiest ways past the atoms in between. Only hops that may bear on a barrier, and a few more, get a band, by one of those ways. Another way gets one only if its middle lies below that band's top, so a lower way can be missed. A band starts with 5 to 9 images between its ends, and has springs of 1 eV/Å² and the improved tangent. FIRE moves it to 0.3 eV/Å or for 25 steps, and then, with its top image climbing and looser limits for the others, to 0.04 eV/Å or for 80 steps. A band that passes a resting place is split there. A top image that hasn't settled is then moved on its own, by BFGS. A hop is given up if its ends relax to other places, if over 0.12 eV/Å is left on its top image, or if an atom jumps over 2.2 Å between images. In a larger cell BFGS relaxes each form and saddle to 0.01 eV/Å or for 110 steps, with a saddle kept from moving along its unstable mode, or along its band if none is found. It counts as lost there if its fastest atom's distance to one of its 4 nearest neighbours changes by over 0.3 Å. Any band still running 120 minutes into the search is stopped, and so is any relaxation at 180 minutes.", "Fixed settings of the denser bands in PET-OMat: up to 12 hops that still have no saddle, and may decide the easiest path or the barrier that was asked for, get such bands from two starts, and keep the lower. Those have 7 to 35 images between their ends, whatever number the run has set, and springs of 5 eV/Å². FIRE moves them whole for up to 250 steps, and only then do their top images climb, by BFGS. They are given up 220 minutes into the search, and in this potential the search's other two limits on time are 180 minutes longer than usual.", "Fixed settings of DFT's correction of a hop: it takes up to 10 quasi-Newton steps, which start from the potential's force constants and move no atom over 0.2 Å. They end once the next is predicted to change the energy by under 0.02 eV, or 0.06 after the last that is allowed, and that change is added. A saddle whose first forces reach 0.15 eV/Å (rms) is also tested by a step off it, if any step is left.", "The remaining notes are on the crystal's structure and ground state.", "r²SCAN binds monovalent Cu in oxides too weakly against divalent Cu and the metal, by about 0.1 eV for each Cu atom in our test against measurement. So it makes Cu₂O unstable against CuO and Cu, though the real one is stable.", "r²SCAN can give a metal moments that are too large, or that the real one lacks, and can choose the wrong order."], "caution": "Some of these results are doubtful; see the notes after them.", "values": {"barrier_eV": 0.89, "path_crosses_the_crystal": "in the ab plane", "hops_calculated_in_DFT": [{"between": "two Cu sites", "length_Å": 4.14, "direction": "along a", "saddle_above_the_lowest_form_eV": 0.89}], "neighbours_of_the_moving_atom": {"at_the_limiting_saddle": "1 O at 1.87 Å and 2 Se at 2.33 to 2.51 Å", "nearest_other_atom_there": "O at 2.51 Å", "nearest_O_there_had_they_not_moved": "1.96 Å", "nearest_O_when_it_is_on_its_lattice_site": "1 at 1.89 Å"}, "size_correction_in_the_barrier_eV": -0.04, "by_the_learned_potential_alone": {"barrier_eV": 0.92, "energies_along_the_limiting_hop_without_size_correction_eV": [0.0, 0.02, 0.1, 0.21, 0.31, 0.45, 0.63, 0.83, 0.97, 0.91, 0.82, 0.83, 0.83, 0.83, 0.82, 0.83, 0.82, 0.83, 0.82, 0.85, 0.96, 0.87, 0.66, 0.47, 0.32, 0.21, 0.1, 0.01, 0.0], "limiting_hop_bows_by_Å": 0.8}}, "structure": {"cell": {"a": 4.144, "c": 12.149}, "sites": [["Ba", "1a", 0, 0, 0], ["Ba", "1b", "1/3", "2/3", 0.4928], ["Cu", "1c", "2/3", "1/3", 0.2219], ["Zn", "1c", "2/3", "1/3", 0.7163], ["O", "1c", "2/3", "1/3", 0.0667], ["O", "1c", "2/3", "1/3", 0.5608], ["Se", "1a", 0, 0, 0.2803], ["Se", "1b", "1/3", "2/3", 0.788]], "relaxed_in": "r²SCAN", "starting_structure": "a calculated one from the Open Quantum Materials Database"}, "ground_state": {"method": "r²SCAN", "program": "dft", "energy_above_hull_meV_per_atom": 95, "magnetic_order": "ferromagnetic", "kind_of_order_is_decided_in_this_method": false}, "notes_on_the_results": {"notes": ["In the potential, and before any correction for the cell's size, the limiting hop has a resting place on the way, 0.14 eV below the saddle.", "The supercell's net moment is 7.9 μB with the vacancy at rest, and 7.9 at the saddle, where the moving Cu has 0.4. Each was started from one pattern of spins, and other states of the spins or orbitals, which weren't searched, could shift the barrier.", "On the potential's vacancy and saddle, r²SCAN found forces of 0.07 eV/Å (rms). Relaxing them in r²SCAN moved atoms by up to 0.12 Å. That took 1 step for the vacancy and 1 step for the saddle.", "No barrier is given for all three directions, since Cu's sites don't join up in all three directions by hops of up to 6.3 Å, the longest that the search follows.", "For such a defect a potential can be much farther from DFT than for a simple ion in a salt. To the potential this lattice is squeezed, with a mean pressure of 1.8 GPa, which can shift its own values. PET-OMat takes no spins as input, and learned mostly from parallel ones.", "In the supercell the potential has 0.97 eV for the saddle that limits its own easiest path, and on the same structures, with no atom moved, a second potential, MACE-MPA-0, has 0.85 eV.", "The remaining notes are on the crystal's structure and ground state.", "The magnetic order is undecided, since the lowest states are too close to rank with confidence."]}, "run_times": {"this_property": ["The learned potential PET-OMat, relaxations and nudged elastic bands for a vacancy's hops, then single points of the smaller cell in MACE-MPA-0 (71 atoms, at least 1 path, minima and saddles relaxed again with 287 atoms): 29 min on 16 vCPUs (AMD EPYC).", "The learned potential PET-OMat, finite-difference Hessian to precondition DFT's steps, 2 runs (71 atoms): 54 s each on 4 vCPUs (AMD EPYC).", "r²SCAN single point, 4 runs (71 atoms, 50 k-points, spin-polarised): 2.6 to 10 min each on 16 vCPUs (Intel Xeon), summing to 25 min.", "Together these used 15 vCPU-hours."]}}